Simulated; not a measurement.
{"formula": "YN", "space_group": "Fm-3m", "property": "the band gap in LAK, TASK, mTASK or HLE17, semilocal stand-ins for a hybrid", "method": {"name": "a meta-GGA made for gaps, starting from the crystal as relaxed in r²SCAN", "program": "VASP 6.6.1", "settings": {"functional": "mTASK"}, "run_in": "mTASK", "in_general": "Each meta-GGA is self-consistent on the ground state's structure and magnetic order, without spin–orbit coupling. In our tests against measured gaps, mean errors for s–p semiconductors and wide-gap insulators were: TASK +0.1 and −0.5 eV, mTASK +0.4 and +0.5, LAK −0.2 and −2.4, HLE17 −0.3 and −1.7, and r²SCAN −0.6 and −2.5. All were low for oxides with empty d shells, and TASK averaged −0.7 in oxides and fluorides. VASP gives the levels, and our own scripts find the band edges. Any check in GPAW calls Libxc through a wrapper of our own for LAK and HLE17, and makes some of its PAW files afresh."}, "structure": {"cell": {"a": 4.896}, "sites": [["Y", "4a", 0, 0, 0], ["N", "4b", 0.5, 0.5, 0.5]], "relaxed_in": "r²SCAN", "starting_structure": "a measured one from the Crystallography Open Database"}, "values": {"band_gap_in_mTASK_in_eV": 1.27, "excess_of_the_least_direct_gap_over_the_band_gap_in_mTASK_in_eV": 0.43}, "notes_on_the_results": {"notes": ["Band gap in mTASK, by VASP, on the structure that r²SCAN gave: 1.27 eV, indirect, from Γ to X. The least direct gap is 1.71 eV, at X.", "Band gap in r²SCAN itself, by our DFT code in the ground state: 0.58 eV, indirect, from Γ to X."]}, "run_times": {"this_calculation": ["VASP, mTASK ground state and band-edge search (2 atoms, 9×9×9 k-mesh): 24 s on 16 vCPUs (AMD EPYC)."]}}